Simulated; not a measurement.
{"formula": "Zr8Pd3Zn", "space_group": "P4/mmm", "property": "relaxed structure and formation energy", "method": {"name": "r²SCAN", "program": "dft", "known_error": "On alloys and other crystals with few anions or none in our tests, it missed measured formation enthalpies by 0.05 eV per atom and volumes by 1.5% on average. Its competing phases and elements may have used any of our builds. Put on one zero, their energies agreed within 0.13 meV per atom in nine of ten, but about one magnetic run in fifty ended in another state."}, "notes": ["A learned potential took the relaxation's first steps, and DFT finished it. No distortion of lower symmetry was looked for, except any that an order of spins or orbitals brings, so the crystal may be unstable against one.", "The hull is built from a list of measured and predicted phases of these elements, in the same method. Most of those were relaxed by a learned potential and then loosely by DFT, which in a few left the potential's cell as it was.", "In our tests the cohesive energies of 22 transition metals missed by 0.4 eV per atom on average, and a compound carries its elements' errors in proportion.", "The states at the Fermi level are averaged over about 0.1 eV.", "A label such as Zr1 counts that element's sites, in the structure's order.", "The formation energy is relative to ω-Zr (lower in r²SCAN than its usual form), fcc Pd (ferromagnetic in r²SCAN, unlike the real metal; the moments lower that metal by about 10 meV per Pd atom) and hcp Zn.", "Our list of phases has no other structure of this formula, so none was compared."], "values": {"formation_energy_eV_per_atom": -0.426, "energy_above_hull_meV_per_atom": 0, "cohesive_energy_eV_per_atom": 5.37, "band_gap_eV": 0.0, "states_at_fermi_level_per_eV_per_atom": 0.59, "unenhanced_sommerfeld_coefficient_mJ_per_K2_per_mol_of_atoms": 1.39, "density_g_per_cm3": 7.68, "volume_Å3_per_atom": 20.07, "magnetic_order": "none", "dimensions_of_bonding": 3, "is_polar": false, "nearest_neighbours_Å": {"Zr–Pd": 2.9, "Zr–Zn": 2.91}, "neighbours": {"Zr1, Zr2 and Zr3": "4 Pd at 2.90 to 2.91 Å and 9 Zr at 3.10 to 3.41 Å", "Zr4": "4 Zn at 2.91 Å and 9 Zr (4 at 3.12, 4 at 3.32 and 1 at 3.42 Å)", "Pd1 and Pd2": "8 Zr at 2.90 to 2.91 Å and 4 Pd at 3.32 Å", "Zn": "8 Zr at 2.91 Å and 4 Zn at 3.32 Å"}, "lowest_mixture_of_other_formulas": [{"formula": "Zr2Pd", "space_group": "I4/mmm", "share_of_atoms": 0.5, "formation_energy_eV_per_atom": -0.49, "structure_is_from": "the Materials Project"}, {"formula": "Zr4PdZn", "space_group": "P4/mmm", "share_of_atoms": 0.5, "formation_energy_eV_per_atom": -0.359, "structure_is_by_analogy": true}], "energy_above_that_mixture_meV_per_atom": -1}, "structure": {"cell": {"a": 3.325, "c": 21.784}, "sites": [["Zr", "2g", 0, 0, 0.171], ["Zr", "2g", 0, 0, 0.3276], ["Zr", "2h", 0.5, 0.5, 0.0781], ["Zr", "2h", 0.5, 0.5, 0.4215], ["Pd", "1a", 0, 0, 0], ["Pd", "2h", 0.5, 0.5, 0.2492], ["Zn", "1b", 0, 0, 0.5]], "relaxed_in": "r²SCAN", "before_relaxation": {"source": "a guess, made by putting other elements into another crystal's structure, and relaxing or resizing it with learned potentials", "space_group": "P4/mmm", "cell": {"a": 3.332, "c": 21.833}, "sites": [["Zr", "2g", 0, 0, 0.1707], ["Zr", "2g", 0, 0, 0.3276], ["Zr", "2h", 0.5, 0.5, 0.0779], ["Zr", "2h", 0.5, 0.5, 0.4214], ["Pd", "1a", 0, 0, 0], ["Pd", "2h", 0.5, 0.5, 0.2489], ["Zn", "1b", 0, 0, 0.5]]}}, "notes_on_the_results": {"notes": ["The relaxed crystal is itself among the listed phases, one built by analogy with a form of Zr₈Pd₃Ag.", "No lower state came from starting with parallel or opposed spins."]}, "run_times": {"relaxation_and_ground_state": ["The learned potential PET-MAD, first guess at the structure, which DFT may not use (12 atoms): 17 s on 4 vCPUs (Intel Xeon).", "r²SCAN single point, 12 runs (12 atoms): from 13 s (128 k-points, light settings) to 34 s (128 k-points, spin-polarised, light settings) on 4 vCPUs (AMD EPYC), summing to 4.6 min.", "r²SCAN single point (24 atoms, 81 k-points, spin-polarised, light settings): 24 s on 16 vCPUs (AMD EPYC).", "r²SCAN relaxation (12 atoms, 162 k-points, 5 steps): 13 s on 16 vCPUs (AMD EPYC).", "r²SCAN single point with band energies (12 atoms, 196 k-points, bands at 102 k-points): 12 s on 16 vCPUs (AMD EPYC).", "Together these used 33 vCPU-minutes."]}}